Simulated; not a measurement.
{"formula": "BaCe2ZnS5", "space_group": "I4/mcm", "property": "effective masses", "method": {"name": "r²SCAN without spin–orbit coupling or phonons, as the bare bands' conductivity masses, averaged over each edge's carriers at 300 K", "program": "The DFT code and BoltzTraP2 26.3.1"}, "notes": ["A carrier's mass is the harmonic mean over directions.", "The distance to the next band is the least at one k-point, among the states within 0.1 eV of the edge.", "The masses are averaged over magnetic domains.", "A density-of-states mass is that of one band with both spins which would hold as many carriers.", "The moments are held in their order, which a real crystal may have lost at 300 K. Another order, even of nearly the same energy, can halve or double a heavy mass.", "Values are capped at 50 mₑ. A heavier mass is only rough, and the interpolation's noise can make it far too light.", "Coordinates of k are in the reciprocal axes of the conventional cell.", "The remaining notes are on the crystal's structure and ground state.", "r²SCAN leaves the 4f electron of trivalent Ce at the Fermi level, which can make an insulator a metal. A partly filled 4f shell has several states in r²SCAN, and a calculation can end in one that is up to 0.1 eV per atom above the lowest.", "Beside the open 4f shell of trivalent Ce, Eu or Yb, the gap in r²SCAN usually opens at the 4f levels, and was 4 to 8 times too narrow in our tests on five oxides.", "r²SCAN can choose the wrong magnetic order, or give one to a crystal that really has none."], "caution": "Some of these results are doubtful; see the notes after them.", "structure": {"cell": {"a": 7.925, "c": 13.652}, "sites": [["Ba", "4a", 0, 0, 0.25], ["Ce", "8h", 0.1625, 0.6625, 0], ["Zn", "4b", 0, 0.5, 0.25], ["S", "4c", 0, 0, 0], ["S", "16l", 0.15, 0.65, 0.3643]], "relaxed_in": "r²SCAN", "starting_structure": "a measured one from the Crystallography Open Database"}, "values": {"electron_mass_mₑ": 1.1, "electron_masses_by_direction_mₑ": {"in the ab plane": 0.88, "along c": 1.8}, "electron_density_of_states_mass_mₑ": 0.6, "effective_density_of_conduction_states_at_300_K_per_cm3": 1.2e+19, "conduction_bottom_at": "zone-boundary point k = (0, 0, 1)", "distance_to_the_next_conduction_band_of_its_spin_eV": 0.17, "distance_to_the_conduction_bottom_of_the_other_spin_eV": 0.32, "hole_mass_mₑ": 29, "hole_masses_by_direction_mₑ": {"in the ab plane": 20, "along c": "over 50"}, "hole_density_of_states_mass_mₑ": 8.0, "effective_density_of_valence_states_at_300_K_per_cm3": 5.7e+20, "valence_top_at": "zone-boundary point k = (0, 0, 1)", "distance_to_the_next_valence_band_of_its_spin_eV": 0.0, "distance_to_the_valence_top_of_the_other_spin_eV": 1.11}, "ground_state": {"method": "r²SCAN", "program": "dft", "energy_above_hull_meV_per_atom": 3, "magnetic_order": "ferromagnetic", "kind_of_order_is_decided_in_this_method": false}, "notes_on_the_results": {"notes": ["Holes, whose edge lies at the zone-boundary point k = (0, 0, 1): 20.4 mₑ in the ab plane and 170 along c, with a harmonic mean of 28.9. Their density-of-states mass, that of one band with both spins which would hold as many carriers as all their valleys do, is 8.00 mₑ. At the edge's own wavevector, the next band of its spin lies 0.08 eV lower. Among the states within 0.1 eV of the edge, that vertical distance falls to zero. The other spin's edge lies about 1.11 eV lower.", "The gap of these bands, 0.56 eV, is well under HSE06's, 2.21, so their edges may be other states than the real ones, or have other shapes.", "The conduction band may be cerium's 4f, which r²SCAN misplaces.", "The remaining notes are on the crystal's structure and ground state.", "The magnetic order is undecided, since the lowest states are too close to rank with confidence.", "The gap depends on the order: in r²SCAN and on the same k-points, another state, with opposed spins and no net moment, has a gap that is 0.16 eV wider.", "A distortion to a lower symmetry strains the crystal by up to 0.3% and shifts atoms by up to 0.05 Å, which is averaged out in the structure that is given."], "on_the_method": {"known_error": "We have no test on magnets or on bands as narrow as its holes', whose masses depend strongly on the functional, and whose real carriers often hop as small polarons."}}, "run_times": {"this_property": ["r²SCAN single point with band energies, 5 runs (18 atoms, 96 k-points, spin-polarised): from 2.6 min (bands at 61 k-points) to 3.9 min (bands at 320 k-points) on 16 vCPUs (AMD EPYC), summing to 16 min.", "BoltzTraP2, band interpolation and Boltzmann transport (18 atoms, 16 bands, 172 irreducible k-points): 8 s on 4 vCPUs (AMD EPYC).", "Together these used 4.3 vCPU-hours."]}}